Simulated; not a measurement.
{"formula": "VPt2Ag", "space_group": "P4/mmm", "property": "plasma frequency and Fermi velocity", "method": {"name": "r²SCAN", "program": "The DFT code and BoltzTraP2 26.3.1", "known_error": "In our tests on 28 metals, its plasma frequencies missed the measured ones by 13% in the median and were mostly too high, most of all in the magnets Fe and FeSn, at 1.7 and 2.6 times the measured."}, "notes": ["BoltzTraP2 interpolated the bands from 1936 irreducible k-points. The sums over the Fermi surface are at 300 K, without spin–orbit coupling, averaged over magnetic domains. The plasma frequency is Drude's, unscreened. All electrons are taken to have one mean free path λ, which isn't calculated. Correlations that make electrons heavier are left out.", "These are the figures of the magnetic order that is given, and can change much with that order.", "The remaining notes are on the crystal's structure and ground state.", "r²SCAN can give a metal moments that are too large, or that the real one lacks, and can choose the wrong order."], "caution": "The crystal's structure or ground state is in some doubt; see the notes after the results.", "structure": {"cell": {"a": 2.788, "c": 7.855}, "sites": [["V", "1a", 0, 0, 0], ["Pt", "2h", 0.5, 0.5, 0.2257], ["Ag", "1b", 0, 0, 0.5]], "relaxed_in": "r²SCAN", "starting_structure": "a calculated one from the Alexandria database"}, "values": {"plasma_frequency_eV": 5.06, "rms_fermi_velocity_1e5_m_per_s": 4.57, "resistivity_times_mean_free_path_1e-16_ohm_m2": 9.51, "lowest_plasma_frequency_eV": 3.81, "highest_plasma_frequency_eV": 5.59, "resistivity_times_mean_free_path_along_best_axis_1e-16_ohm_m2": 8.03, "resistivity_times_mean_free_path_along_worst_axis_1e-16_ohm_m2": 15.1}, "ground_state": {"method": "r²SCAN", "program": "dft", "energy_above_hull_meV_per_atom": 46, "magnetic_order": "antiferromagnetic"}, "notes_on_the_results": {"notes": ["The plasma frequency is 5.59 eV in the ab plane and 3.81 along c, with a root mean square of 5.06. On their own k-mesh, these sums have 0.72 states per eV and atom at the Fermi level.", "The resistivity times λ is 8.03 × 10⁻¹⁶ Ω m² in the ab plane and 15.1 along c, with a harmonic mean of 9.51.", "The remaining notes are on the crystal's structure and ground state.", "In its magnetic order, a distortion strains the crystal by up to 0.5%, which is averaged out in the structure that is given."]}, "run_times": {"this_property": ["r²SCAN single point with band energies, 11 runs (8 atoms, 1,728 k-points, spin-polarised): from 28 s (bands at 320 k-points) to 83 s (bands at 484 k-points) on 16 vCPUs, summing to 9.9 min.", "BoltzTraP2, band interpolation and Boltzmann transport, 4 runs (8 atoms, 20 bands): from 9 s (113 irreducible k-points) to 35 s (1,936 irreducible k-points) on 4 vCPUs, summing to 75 s.", "Together these used 2.7 vCPU-hours."]}}